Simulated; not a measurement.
{"formula": "Ag2CdIn2", "space_group": "C2/m", "property": "optical response and colour of a metal", "method": {"name": "r²SCAN", "program": "dft", "known_error": "In our tests on 21 metals, its reflectance near 633 nm missed the measured one by 4 percentage points in the median, but by 19 to 28 in copper, TiN and AuAl₂, and in an earlier test by 38 in VN."}, "notes": ["The spectrum is that of independent particles, without local fields or spin–orbit coupling. The free electrons' damping isn't calculated, but taken as 0.1 eV. The transitions between bands are smeared by 0.1 eV, and their lifetimes, which would smooth peaks and dips, are left out.", "A reflectance is a flat surface's at normal incidence, and the colour is that of its mirror reflection in daylight. They and ε are means over polarisations. The film is free-standing and has that mean ε, and the sunlight is AM1.5G. The sphere is far smaller than the wavelength, and a value for a range is a mean over photon energy.", "r²SCAN puts the filled d bands of Ag too high, so any transitions from them begin too low, in a true metal by some tenths of an eV.", "The lowest plasmon is taken as the first energy at which ε₁ rises through zero with an ε₂ under 2, or under 5 if that zero is sharp. The strongest peak of energy loss can lie far higher. Over 8 eV ε₁ often grazes zero, so the plasmon can be many eV wide, and another zero could have counted. Its energy hasn't been tested against measurement."], "values": {"unscreened_plasma_energy_of_free_electrons_eV": 6.31, "least_unscreened_plasma_energy_over_polarisations_eV": 6.16, "polarisation_of_plasmon_and_onset": "none, as they are those of the mean ε", "lowest_plasmon_eV": 9.39, "interband_onset_eV": null, "reflectance_percent": {"450 nm": 80, "550 nm": 79, "633 nm": 75, "650 nm": 74}, "permittivity_at_633_nm": {"ε1": -24, "ε2": 36}, "interband_ε2": {"0.5 eV": 44, "0.75 eV": 29, "1 eV": 28, "1.25 eV": 37, "1.5 eV": 44, "2 eV": 34, "3 eV": 7.1, "5 eV": 2.1}, "plasmonic_quality_−ε1/ε2_at_633_nm": 0.65, "colour_CIELAB": {"L*": 91, "a*": -2, "b*": -1, "C*": 2}, "sunlight_absorbed_by_an_opaque_piece_percent": 27, "daylight_through_a_10_nm_film_percent": 13, "width_of_hyperbolic_range_eV": 0.0, "absorption_of_a_small_sphere_in_water_um2_per_um3": {"400 to 700 nm": 8.6, "700 to 1350 nm": 3.5}, "mean_interband_ε2_from_800_to_2500_nm": 35}, "structure": {"cell": {"a": 8.208, "b": 4.771, "c": 5.605, "beta": 89.66}, "sites": [["Ag", "4i", 0.3339, 0, 0.1413], ["Cd", "2a", 0, 0, 0], ["In", "4i", 0.3325, 0, 0.6382]], "relaxed_in": "r²SCAN", "starting_structure": "a calculated one from the Alexandria database"}, "ground_state": {"method": "r²SCAN", "program": "dft", "energy_above_hull_meV_per_atom": 15, "magnetic_order": "none"}, "notes_on_the_results": {"notes": ["The free electrons' plasma energy is 6.31 eV (6.4 along b, 6.4 along a and 6.2 along c). The mean ε₁ first rises through zero at 1.18 eV, but with an ε₂ of 37 that is too damped to count as a plasmon. The lowest zero that is sharp, or has little loss, is the plasmon at 9.39 eV.", "Up to 8 eV, the mean ε₂ of the transitions between bands has local peaks of 45 at 0.5 eV and 47 at 1.7 eV. It is already over 1 at 0.3 eV, the lowest energy that is looked at, so no onset is given. A clear window, in which it stays under 1 just above the plasmon, is looked for only where the plasmon lies under 5 eV.", "At 633 nm, depending on the polarisation, the reflectance runs from 72 to 81%, a contrast of 9 points.", "The absorption of a small sphere of it in water has no strong, clear peak between 0.5 and 5 eV, but rises to 254 μm² per μm³ by 5 eV. The sphere's plasmon needs ε₁ near −3.5 and a small ε₂.", "From 1.34 eV to 1.60 eV, ε₁ is negative for one polarisation and positive for another, and that is the widest of several such stretches. But to count as hyperbolic it has to be larger in size than ε₂ in both, and no such range is 0.05 eV wide. Within that stretch it comes nearest at 1.40 eV, where ε is −5.4 + 60i along c and 3.2 + 38i along b.", "The remaining notes are on the crystal's structure and ground state.", "The crystal's structure is within 0.1 Å of space group P-3m1."]}, "run_times": {"this_property": ["r²SCAN single point with independent-particle optics (5 atoms, 567 k-points, 75 bands, k·p interpolation between the k-points): 2.1 min on 4 vCPUs (Intel Xeon)."]}}